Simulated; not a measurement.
{"material": "amorphous Sc₄₉Zr₃₀Hf₂₁ oxide", "nominal_atomic_percent": {"Hf": 7.62, "O": 63.7, "Sc": 17.79, "Zr": 10.89}, "how_its_cells_were_made": "The learned potential PET-MAD-S 1.6 cooled 6 melts of about 101 atoms (starting temperature 3800 to 4400 K) at 83 to 860 K/ps, with its pressure corrected to DFT's, to 45% of their starting temperature, and then to 300 K in a few ps. VASP, in r²SCAN+rVV10 without spin, then relaxed each glass's atoms and volume at 0 K. Springs kept the hot anions from pairing. So fast a quench leaves more disorder than a real glass has, and the composition may really crystallise or unmix.", "cell": "Number 3 of 6. One cell's values scatter about the glass's.", "atoms_in_the_cell": {"Hf": 8, "O": 65, "Sc": 18, "Zr": 11}, "structure": {"method": "A learned potential's quench, last relaxed in r²SCAN+rVV10 by our DFT code.", "cubic_cell_side_angstrom": 10.807, "positions_angstrom": {"Hf": [[8.2, 3.8, 7.08], [1.79, 9.8, 0.82], [4.78, 6.51, 3.01], [10.27, 3.84, 4.2], [7.21, 8.89, 2.91], [10.36, 0.91, 3.29], [5.12, 3.91, 4.96], [2.64, 3.69, 7.07]], "O": [[10.19, 0.44, 8.52], [9.17, 3.49, 8.9], [6.99, 6.75, 3.14], [7.87, 8.69, 4.78], [10.12, 6.09, 9.66], [4.68, 4.23, 7.0], [4.75, 6.52, 0.97], [3.18, 10.4, 4.57], [4.24, 1.27, 9.56], [4.83, 6.02, 5.04], [1.08, 8.29, 1.96], [2.07, 8.32, 10.25], [5.05, 8.9, 9.57], [6.19, 2.31, 5.63], [5.64, 10.75, 6.51], [9.28, 5.72, 6.74], [1.74, 5.46, 10.62], [8.14, 3.44, 1.03], [4.2, 1.8, 3.35], [7.46, 5.95, 0.1], [0.59, 2.94, 10.6], [0.46, 0.37, 1.56], [2.79, 5.99, 2.78], [8.76, 7.88, 1.66], [5.35, 4.38, 2.96], [1.24, 5.07, 7.47], [8.74, 10.44, 2.24], [9.43, 0.13, 4.95], [1.17, 2.49, 7.96], [8.82, 2.15, 3.44], [0.7, 5.29, 4.72], [3.19, 3.8, 8.99], [0.8, 1.58, 4.81], [7.74, 8.38, 9.5], [3.41, 1.74, 6.76], [8.05, 10.09, 7.05], [6.53, 10.8, 3.59], [9.99, 3.34, 6.07], [10.03, 7.49, 4.92], [6.94, 4.89, 5.76], [10.53, 9.14, 10.42], [10.09, 8.09, 7.63], [7.15, 7.41, 6.91], [4.53, 8.06, 6.94], [3.02, 3.23, 0.86], [4.66, 6.34, 9.02], [6.4, 0.13, 8.95], [5.43, 3.91, 0.0], [6.79, 2.67, 8.46], [8.46, 1.73, 6.78], [5.92, 1.3, 1.2], [1.56, 0.27, 10.02], [0.69, 10.06, 6.45], [5.11, 8.52, 3.2], [10.73, 5.75, 1.84], [8.84, 5.12, 3.77], [8.6, 0.71, 10.7], [1.84, 7.7, 5.05], [3.64, 10.36, 1.27], [3.1, 3.63, 5.04], [0.39, 2.89, 2.68], [2.85, 9.9, 7.99], [6.54, 9.26, 0.92], [7.19, 5.27, 8.35], [1.8, 7.72, 7.58]], "Sc": [[8.19, 0.92, 8.58], [8.63, 6.83, 8.48], [6.06, 7.47, 10.62], [10.6, 1.12, 10.46], [4.55, 10.52, 3.1], [0.23, 4.34, 9.11], [10.66, 1.45, 6.71], [3.79, 5.12, 10.42], [2.81, 1.6, 4.81], [0.53, 7.04, 0.17], [5.23, 10.64, 10.63], [1.23, 4.11, 1.34], [7.83, 1.51, 1.72], [2.48, 2.13, 9.77], [0.84, 9.56, 8.53], [6.29, 9.21, 7.76], [3.43, 8.03, 8.8], [8.51, 5.82, 1.85]], "Zr": [[9.59, 9.23, 6.01], [2.8, 9.15, 6.15], [8.07, 6.57, 5.07], [4.78, 2.9, 1.69], [8.68, 9.36, 0.3], [5.18, 1.54, 7.77], [7.31, 4.06, 10.12], [7.29, 0.59, 5.41], [0.5, 6.62, 6.47], [1.14, 6.83, 3.36], [5.51, 6.13, 7.09]]}}, "density": {"method": "The volume that VASP's r²SCAN+rVV10 gave after the learned potential's quench.", "known_error": "It was 4% from the measured density (root mean square) in 45 oxide glasses and dense films.", "g_per_cm3": 5.63}, "thermal_conductivity": {"method": "Calculated by the harmonic theory of Allen and Feldman, in r²SCAN+rVV10 without spin, by our plane-wave PAW DFT code. That relaxed the cell's atoms again at its volume, to 0.003 eV/Å, and found its force constants by perturbation theory, at 500 eV and Γ. They were interpolated to 4×4×4 wavevectors, with the long-ranged forces of the Born charges. A mode's diffusivity sums its couplings to the others by the heat flux, and we gave that sum's delta function a Gaussian's standard deviation of 1.1 meV, which is four spacings of the lower half of the modes. The modes have Bose–Einstein statistics, and the structure is frozen at every temperature. Anharmonicity, the long free paths of sound waves, any electrons' heat and a film's interfaces are left out.", "known_error": "It usually reads low, and it failed its check on films. For about 55 bulk oxide glasses at room temperature, it gave a median 0.8 of the measured value, and 0.65 to 1.1 for eight in ten. About a quarter of those were measured as diffusivities, which we multiplied by our own heat capacities. For 19 oxide and nitride films the median was 0.8 too, but that range was 0.5 to 1.6, and it predicted the changes between one laboratory's films no better than assuming none. In–Zn and In–Ga–Zn oxides read 0.45 to 0.75, and no oxide of Hf or Zr could be checked. Other temperatures are nearly unchecked, and the cold values can be much lower still, as Si₃N₄'s was at 100 K.", "at_300_k_w_per_m_k": 1.02, "along_x_y_and_z_at_300_k_w_per_m_k": [0.994, 1.05, 1.02], "by_temperature_w_per_m_k": {"100 K": 0.463, "150 K": 0.683, "200 K": 0.839, "250 K": 0.947, "300 K": 1.02, "400 K": 1.11, "500 K": 1.16, "600 K": 1.19}}, "dielectric_response": {"method": "Perturbation theory in r²SCAN+rVV10 by our DFT code, on a shifted 2×2×2 mesh, with the ions' part from the harmonic modes at Γ. One soft mode can dominate that part in a cell.", "known_error": "These weren't themselves checked against measurements. In 356 oxide cells both constants were a median 2% above those of a method in VASP, whose static constant erred by about 25% against measured oxides. That one was 1.6 to 1.8 times too high for five of nine films with much La or Zr, and only 0.4 to 0.6 of the four highest measured constants, those of Nb₂O₅, SrTa₂O₆, LaLuO₃ and a bismuth borate.", "electronic_dielectric_constant": 4.43, "static_dielectric_constant": 21.3, "mean_born_charges_e": {"Hf": 4.97, "O": -2.52, "Sc": 3.83, "Zr": 5.02}}, "notes_on_the_results": {"remarks": ["1 of the 6 melts showed Bragg peaks at first, and ended amorphous only when cooled again, faster."]}, "run_times": ["r²SCAN+rVV10 relaxation, perturbation theory with a field and Allen–Feldman sums in our DFT code (102 atoms): 664 s on 16 vCPUs (AMD EPYC)."]}